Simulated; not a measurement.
{"material": "amorphous Zn₇₀Mg₃₀ oxide", "family": "amorphous oxide semiconductors", "design": {"base": "Zn", "second": "Mg", "second_percent": 30, "third": null, "third_percent": 0, "fourth": null, "fourth_percent": 0}, "nominal_atomic_percent": {"Mg": 15.0, "O": 50.0, "Zn": 35.0}, "method": "The learned potential PET-MAD-S 1.6 cooled 6 melts of about 100 atoms (starting temperature 2500 to 2700 K) at 54 to 490 K/ps, with its pressure corrected to DFT's, to 45% of their starting temperature, and then to 300 K in a few ps. r²SCAN+rVV10 then relaxed each glass's atoms and volume at 0 K. Springs kept the hot anions from pairing. So fast a quench leaves more disorder than a real glass has, and the composition may really crystallise or unmix. VASP then calculated the cells in r²SCAN+rVV10 at one k-point, without spin. A cell counts as relaxed if no force is over 0.15 eV/Å. A learned potential proposes how the ions follow a strain or a field, and directions in which it slides are pinned. That can leave one cell's modulus a fifth too high. The moduli are Voigt's averages, an upper bound. Neighbours are counted within 1.32 times the cation's usual distance to its three nearest anions, and their means are over the cations. The mean bond length averages each kind of bond's median. The formation energy is from the elements' crystals and molecules, whose runs had their own cutoff and k-meshes, with no correction. The electrons' responses are plain r²SCAN's. ε∞ is from our DFT code, by perturbation theory on a 3×3×3 mesh, with the cells as VASP had relaxed them. The ions' part of κ is VASP's, with Born charges from a finite field at one k-point. The spectrum is VASP's, of independent electrons on a 3×3×3 mesh, with the empty bands raised by HSE06's shift. Tauc's line is fitted where α is 30,000 to 200,000 per cm, and no gap is given where it ends well below the cells' lowest transitions. The index is at 633 nm, from our DFT code's ε∞, with that spectrum's dispersion.", "check_against_measurements": {"summary": "Against measurements on dense films and bulk glasses of oxides and oxynitrides, this method's mean error, and its root-mean-square error in a change, were: density 1% low and 5% (45 cases); Young's modulus 18% low and 21% (29 cases); index 1% high and 3% (34 cases); dielectric constant κ 3% low and 37% (76 cases); Tauc gap 13% low and 23% (31 cases, and 1 with no value). Over amorphous materials of all sorts, they were 1% high and 2% for 50 bond lengths, and 1% high and 13% for 53 coordination numbers. No formation energy or thermal conductivity was compared. Those cases had ε∞ from VASP's finite field at one k-point, so the index and κ with our DFT code's ε∞ haven't been compared with measurements.", "properties": {"density": {"bar": "met", "least_change_taken_as_resolved": "12%"}, "Young's modulus": {"bar": "missed, with an error in a change of 21% (23% among films), against a bar of 11% and 64% for predicting no change", "least_change_taken_as_resolved": "26%"}, "refractive index": {"bar": "missed, with an error in a change of 4.1% among films, against a bar of 3.5% and 19% for predicting no change", "least_change_taken_as_resolved": "7%"}, "dielectric constant κ": {"bar": "missed, with an error in a change of 37% (45% among films), against a bar of 15% and 90% for predicting no change", "least_change_taken_as_resolved": "57%"}, "mean bond length": {"bar": "missed, with an error in a change of 2.7% among films, against a bar of 2% and 22% for predicting no change", "least_change_taken_as_resolved": "4%"}, "mean coordination number": {"bar": "missed, with an error in a change of 13% (15% among films), against a bar of 10% and 69% for predicting no change", "least_change_taken_as_resolved": "17%"}}}, "density_g_per_cm3": {"mean": 4.71, "standard_error": 0.041, "cells": 6}, "youngs_modulus_gpa": {"mean": 95.067, "standard_error": 1.447, "cells": 6}, "refractive_index": {"mean": 2.0, "standard_error": 0.009, "cells": 4}, "static_dielectric_constant": {"mean": 11.535, "standard_error": 0.364, "cells": 4}, "mean_coordination": {"mean": 4.097, "standard_error": 0.01, "cells": 6}, "mean_bond_length_angstrom": {"mean": 1.979, "standard_error": 0.002, "cells": 6}, "formation_energy_ev_per_atom": {"mean": -1.897, "standard_error": 0.005, "cells": 6}, "reuss_lower_bound_on_youngs_modulus_gpa": 88.643, "neighbours": {"Mg": {"O": {"number": 4.411, "median_distance_angstrom": 1.99}}, "O": {"Mg": {"number": 1.323, "median_distance_angstrom": 1.99}, "Zn": {"number": 2.773, "median_distance_angstrom": 1.973}}, "Zn": {"O": {"number": 3.962, "median_distance_angstrom": 1.973}}}, "notes_on_the_results": {"remarks": ["2 of the 6 melts showed Bragg peaks at first, and ended amorphous only when cooled again, faster.", "HSE06's highest filled and lowest empty levels at Γ, which may be a defect's, lie 2.75, 2.71, 2.83, 2.70 eV apart in the cells. It puts the six levels on each side of the gap 1.25 eV further apart, on average, than r²SCAN does.", "No Tauc gap is given, since the fitted line ends below the cells' lowest transitions.", "The cells' own indices are 2.017, 1.992, 2.012, 1.980, and those cells' mean density is 4.742 g/cm³."]}, "run_times": ["r²SCAN response to a field in our DFT code, 4 runs (100 atoms): 24 to 27 s each on one H100."]}